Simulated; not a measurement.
{"formula": "MgCdS2", "space_group": "P-4m2", "property": "piezoelectric response", "method": {"name": "r²SCAN, from the Berry phases and stresses of strained cells, the Born charges and the vibrations at Γ, at 0 K", "program": "dft", "known_error": "In our tests of r²SCAN on three crystals like wurtzite, d₃₃ was 2 to 20% from the measured one, and a soft crystal's coefficients, or those whose electrons' and atoms' parts largely cancel, can be much further off."}, "notes": ["The coefficients are the independent ones of one domain, in Voigt's notation, with x along a and y in the plane of a and b. e is for a held strain, and d for a free crystal.", "The remaining notes are on the crystal's structure and ground state.", "The gap in r²SCAN is typically 20 to 30% too narrow, by our tests."], "caution": "The crystal's structure or ground state is in some doubt; see the notes after the results.", "values": {"largest_longitudinal_e_C_per_m2": 0.35, "largest_longitudinal_d_pC_per_N": 6.1, "largest_shear_d_pC_per_N": 11.2, "size_of_hydrostatic_d_pC_per_N": 0.0, "largest_longitudinal_g_mV_m_per_N": 88.2, "largest_thickness_coupling_k2_percent": 1.8, "largest_shear_thickness_coupling_k2_percent": 4.7, "largest_clamped_film_e31f_C_per_m2": 0.33, "largest_harvesting_figure_GPa": 1.6, "e_C_per_m2": {"e15": -0.29, "e31": -0.32}, "d_pC_per_N": {"d15": -10.4, "d31": -5.6}, "elastic_constants_GPa": {"C11": 92.5, "C12": 35.9, "C13": 53.1, "C33": 71.9, "C44": 28.1, "C66": 10.8}}, "structure": {"cell": {"a": 4.086, "c": 5.744}, "sites": [["Mg", "1a", 0, 0, 0], ["Cd", "1c", 0.5, 0.5, 0.5], ["S", "2g", 0, 0.5, 0.2366]], "relaxed_in": "r²SCAN", "starting_structure": "a calculated one from the Alexandria database"}, "ground_state": {"method": "r²SCAN", "program": "dft", "energy_above_hull_meV_per_atom": 17, "magnetic_order": "none"}, "notes_on_the_results": {"notes": ["The longitudinal e is largest in size along (x, y, z) = (0.82, 0.00, 0.58), at −0.35 C/m². Of that, +0.59 comes from the electrons with the atoms held, and −0.94 from the atoms' shifts.", "A plate's most nearly longitudinal thickness vibration has a coupling k² of up to 1.8%, with the plate's normal along (x, y, z) = (0.81, 0.00, 0.58). Along it, the static permittivity with the cell held is 7.5, and the stiffness against stretching is 98 GPa. A shear thickness vibration's k² is up to 4.7%, with the normal along (x, y, z) = (0.50, 0.50, 0.71).", "In a film that its substrate holds in the plane, the transverse coefficient e₃₁,f, which is the charge on its faces for a stretch in the plane, is up to 0.33 C/m² in size, with the film's normal along (x, y, z) = (0.82, 0.00, 0.58). The harvesting figure e₃₁,f²/ε is up to 1.6 GPa, with the normal along (x, y, z) = (0.82, 0.00, 0.58), where the film's relative permittivity is 7.6.", "In size, the largest longitudinal d is 6.1 pC/N, along (x, y, z) = (0.82, 0.00, 0.58). The largest voltage coefficient g of a plate with electrodes on its faces, which is d over the free crystal's permittivity, both along its normal, is 88.2 mV m/N, along (x, y, z) = (0.82, 0.00, 0.58). The largest shear coefficient of any cut is 11.2 pC/N in size, with the field along c, and the shear in the plane normal to the field. The crystal isn't polar, so an equal pressure on all sides gives no polarisation.", "The remaining notes are on the crystal's structure and ground state.", "Learned potentials relaxed some other structures of this formula and put them higher, and DFT didn't calculate them, so one may still be lower."]}, "run_times": {"this_property": ["r²SCAN DFPT Γ-point phonons, permittivity and Born charges with their ground state (4 atoms, 150 k-points, 600-point k-mesh for the field's response in a reduced basis): 65 s on 4 vCPUs (AMD EPYC).", "r²SCAN single point with Berry-phase polarisation, 5 runs (4 atoms, 180 k-points): 4 to 7 s each on 4 vCPUs (AMD EPYC), summing to 28 s.", "Together these used 6.2 vCPU-minutes."]}}